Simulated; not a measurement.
{"formula": "BiFeO4", "space_group": "I4_1md", "property": "surface energy and work function", "of": {"face": "(1 0 1)", "terminations": ["half a plane of O, with Fe at 0.15 Å beneath it as cut", "half a plane of O, with Bi at 0.94 Å, O at 1.84 Å and BiO2 at 2.14 Å beneath it as cut"]}, "method": {"name": "r²SCAN on a slab", "program": "dft", "known_error": "In our r²SCAN tests on four faces of Fe and Ni, work functions were 0.25 to 1.0 eV too low, and Fe's mean surface energy matched measurement; other magnets' are untested."}, "notes": ["The slab was started in the crystal's magnetic order, and no other was tried at the face.", "The surface stress is rough: in our test on one face of a metal, it went from 0.8 to 1.9 N/m with the mesh and the thickness.", "The moments are sizes, for each element's outermost atoms, however deep those lie. Each is within a sphere whose radius is about 0.4 of its atom's shortest bond, so a change in that bond at the face changes the value by that alone.", "The cut leaves half of one plane on each side, and a face that ends in a whole plane can have very different values.", "The slab's two sides differ, so its energy and stress are their means, and any pair of numbers is in the order of the terminations.", "The slab's atoms weren't shaken in DFT, so any distortion that orders the orbitals at the face may have been missed. In our tests with a U on six faces whose ions have a choice of orbitals, shaking lowered two surface energies, by 12 and 23%.", "The slab is bare and stoichiometric. A learned potential (PET-OMat) chose its cut and starting positions, from which r²SCAN relaxed it, with its middle held. A reconstruction may have been missed, and no other thickness was tried.", "The values leave out spin–orbit coupling.", "The remaining notes are on the crystal's structure and ground state.", "Without a U, r²SCAN can turn an insulating oxide or halide with moments into a metal.", "r²SCAN can give a metal moments that are too large, or that the real one lacks, and can choose the wrong order."], "caution": "Some of these results are doubtful; see the notes after them.", "values": {"mean_surface_energy_J_per_m2": 1.16, "work_function_eV": [7.12, 4.77], "mean_tensile_surface_stress_averaged_over_directions_N_per_m": 1.6, "outer_atoms_move_out_from_slab_middle_A": [{"O": -0.13}, {"O": -0.27}], "moment_within_spheres_of_topmost_atoms_μB": [{"Fe": 2.7}, {"Fe": 3.83}], "their_moment_within_spheres_in_the_crystal_μB": [{"Fe": 3.85}, {"Fe": 3.85}]}, "structure": {"cell": {"a": 6.753, "c": 6.366}, "sites": [["Bi", "4a", 0, 0, 0], ["Fe", "4a", 0, 0, 0.4834], ["O", "8b", 0, 0.3015, 0.5032], ["O", "8b", 0, 0.311, 0.9841]], "relaxed_in": "r²SCAN", "starting_structure": "a calculated one from the Open Quantum Materials Database", "slab": {"atoms": 72, "thickness_A": 13.9, "surface_cell": {"a": 6.75, "b": 9.28, "gamma": 90.0}}}, "ground_state": {"method": "r²SCAN", "program": "dft", "energy_above_hull_meV_per_atom": 78, "magnetic_order": "antiferromagnetic"}, "notes_on_the_results": {"notes": ["Relaxing moves O atoms by up to 1.2 Å, so the values are of a face that has rearranged, and may no longer end as it was cut.", "The cut breaks 11.2 Bi–O (2.10 Å) and 6.4 Fe–O (1.99 to 2.04 Å) bonds per nm², for the two new faces together.", "In r²SCAN+U (U = 2.5 eV on Fe) the crystal has a gap of 0.21 eV. Here it's relaxed and cut without the U, which our slabs keep only for closed shells, or for magnets with a clear gap. The slab's d or f electrons may still have settled in other orbitals than the crystal's, which isn't checked directly.", "Another cut of this face gives 0.87 J/m², as the mean of its two sides.", "Another cut of this face, which the learned potential puts about as low or lower, wasn't calculated to the end or failed a check.", "The remaining notes are on the crystal's structure and ground state.", "Spin–orbit coupling takes the ground state's density of states at the Fermi level from 0.04 to 0.02 per eV per atom."]}, "run_times": {"this_property": ["The learned potential PET-OMat, first guess at the structure, which DFT may not use (12 atoms): 6 s on 4 vCPUs (AMD EPYC).", "The learned potential PET-OMat, screening and relaxations of candidate slabs, 3 runs (at most 96 atoms): from 53 s (1 face) to 4.3 min (13 faces) on 16 vCPUs (Intel Xeon), summing to 6.8 min.", "r²SCAN relaxation in a fixed cell, 5 runs (spin-polarised, cell with vacuum): from 2.8 min (48 atoms, 36 k-points, 11 steps) to 15 min (72 atoms, 28 k-points, 15 steps) on 16 vCPUs (Intel Xeon), summing to 34 min.", "r²SCAN single point, 10 runs (spin-polarised): from 53 s (12 atoms, 1,400 k-points) to 6.4 min (72 atoms, 50 k-points, cell with vacuum) on 16 vCPUs (Intel Xeon), summing to 30 min.", "r²SCAN single point with band energies (72 atoms, 50 k-points, bands at 22 k-points, spin-polarised, cell with vacuum): 9.5 min on 16 vCPUs (Intel Xeon).", "Together these used 21 vCPU-hours.", "These runs were for 5 cuts of its faces together."]}}